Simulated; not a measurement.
{"formula": "SrRhBi3", "space_group": "Pmn2_1", "property": "relaxed structure and formation energy", "method": {"name": "r²SCAN+rVV10", "program": "dft"}, "notes": ["A learned potential took the relaxation's first steps, and DFT finished it. No distortion of lower symmetry was looked for, except any that an order of spins or orbitals brings, so the crystal may be unstable against one.", "The hull is built from a list of measured and predicted phases of these elements, in the same method. Most of those were relaxed by a learned potential and then loosely by DFT, which in a few left the potential's cell as it was.", "In our tests the cohesive energies of 22 transition metals missed by 0.4 eV per atom on average, and a compound carries its elements' errors in proportion.", "Without spin–orbit coupling, which lowers free atoms of Tl, Pb, Bi and Po, the cohesive energy is too high.", "The states at the Fermi level are averaged over about 0.1 eV.", "A label such as Bi1 counts that element's sites, in the structure's order.", "The formation energy is relative to fcc Sr (ferromagnetic in r²SCAN+rVV10, unlike the real metal; the moments lower that metal by about 8 meV per Sr atom), fcc Rh and rhombohedral Bi.", "Our list of phases has no other structure of this formula, so none was compared."], "structure": {"cell": {"a": 7.043, "b": 6.314, "c": 6.438}, "sites": [["Sr", "2a", 0, 0.1461, 0], ["Rh", "2a", 0, 0.5962, 0.2483], ["Bi", "2a", 0, 0.8891, 0.545], ["Bi", "4b", 0.2461, 0.3318, 0.4445]], "relaxed_in": "r²SCAN+rVV10", "before_relaxation": {"source": "a calculated one from the Alexandria database", "space_group": "Pmn2_1", "cell": {"a": 7.142, "b": 6.376, "c": 6.537}, "sites": [["Sr", "2a", 0, 0.1481, 0], ["Rh", "2a", 0, 0.5959, 0.2476], ["Bi", "2a", 0, 0.8858, 0.5462], ["Bi", "4b", 0.2458, 0.3311, 0.4453]]}}, "values": {"formation_energy_eV_per_atom": -0.463, "energy_above_hull_meV_per_atom": 85, "cohesive_energy_eV_per_atom": 3.54, "band_gap_eV": 0.0, "states_at_fermi_level_per_eV_per_atom": 0.54, "unenhanced_sommerfeld_coefficient_mJ_per_K2_per_mol_of_atoms": 1.27, "density_g_per_cm3": 9.48, "volume_Å3_per_atom": 28.63, "magnetic_order": "none", "formation_energy_with_spin_orbit_eV_per_atom": -0.434, "band_gap_with_spin_orbit_eV": 0.0, "states_at_fermi_level_with_spin_orbit_per_eV_per_atom": 0.53, "dimensions_of_bonding": 3, "is_polar": true, "nearest_neighbours_Å": {"Rh–Bi": 2.66, "Sr–Rh": 3.26}, "neighbours": {"Sr": "2 Rh at 3.26 and 3.82 Å and 12 Bi at 3.35 to 4.14 Å", "Rh": "5 Bi (1 at 2.66, 2 at 2.69 and 2 at 2.72 Å) and 2 Sr at 3.26 and 3.82 Å", "Bi1": "1 Rh at 2.66 Å, 4 Sr (1 at 3.35, 2 at 3.54 and 1 at 3.87 Å) and 4 Bi (2 at 3.35 and 2 at 3.43 Å)", "Bi2": "2 Rh at 2.69 and 2.72 Å (131° apart), 4 Bi at 3.35 to 3.58 Å and 4 Sr at 3.53 to 4.14 Å [3 more Bi at 3.86 to 3.98 Å]"}, "lowest_mixture_of_other_formulas": [{"formula": "RhBi2", "space_group": "P2_1/c", "share_of_atoms": 0.6, "formation_energy_eV_per_atom": -0.232, "structure_is_from": "the Materials Project"}, {"formula": "Sr11Bi10", "space_group": "I4/mmm", "share_of_atoms": 0.323, "formation_energy_eV_per_atom": -1.06, "structure_is_from": "the Materials Project"}, {"formula": "Sr2Bi3", "space_group": "Pnna", "share_of_atoms": 0.077, "formation_energy_eV_per_atom": -0.855, "structure_is_from": "the Materials Project"}], "energy_above_that_mixture_meV_per_atom": 85}, "notes_on_the_results": {"notes": ["The values with spin–orbit coupling rest on a further run, with no atom moved. All the others leave it out. In our tests on four compounds of Pb, formation energies lay 0.12 eV per atom below measured enthalpies on average without the coupling, and 0.03 below with it. The coupling's change in the states at the Fermi level is only rough, above all near a band's edge, since its tetrahedra aren't corrected for the bands' curvature.", "No lower state came from starting with parallel or opposed spins."], "on_the_method": {"known_error": "On compounds with a large volume per atom in our tests, it missed measured formation enthalpies by 0.06 eV per atom and volumes by 1.7% on average. Its competing phases and elements may have used any of our builds. Put on one zero, their energies agreed within 0.13 meV per atom in nine of ten, but about one magnetic run in fifty ended in another state."}}, "run_times": {"relaxation_and_ground_state": ["The learned potential PET-MAD, first guess at the structure, which DFT may not use (10 atoms): 16 s on 4 vCPUs (Intel Xeon).", "r²SCAN+rVV10 single point, 4 runs (10 atoms): from 19 s (108 k-points, light settings) to 34 s (36 k-points, spin-polarised) on 4 vCPUs (Intel Xeon), summing to 1.7 min.", "r²SCAN+rVV10 single point, 8 runs: from 9 s (10 atoms, 336 k-points) to 50 s (20 atoms, 4×4×4 k-mesh, spin-polarised, light settings) on 16 vCPUs, summing to 3.1 min.", "r²SCAN+rVV10 relaxation (10 atoms, 128 k-points, 7 steps): 19 s on 16 vCPUs (AMD EPYC).", "r²SCAN+rVV10 single point with band energies (10 atoms, 160 k-points, bands at 165 k-points): 18 s on 16 vCPUs (AMD EPYC).", "r²SCAN+rVV10 single point with density of states (10 atoms, 64 k-points, 512-point k-mesh for the density of states): 35 s on 16 vCPUs (Intel Xeon).", "r²SCAN+rVV10+SOC single point with density of states (10 atoms, 64 k-points, 512-point k-mesh for the density of states): 30 s on 16 vCPUs (AMD EPYC).", "Together these used 84 vCPU-minutes."]}}